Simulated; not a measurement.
{"formula": "V5Ge3", "space_group": "I4/mcm", "property": "magnetic order and moments", "units": {"net spin moment": "μB per formula unit", "spin moment of V": "μB"}, "notes": ["An atom's calculated moment is the spin within a sphere whose radius is about 0.4 of its shortest bond. That isn't what is measured: in an ionic crystal it leaves out part of the ion's spin, a tenth in one test. So no difference from a measured moment is worked out.", "A ground state's magnetic order is among collinear orders.", "A ground state's net spin moment is of the spins alone.", "A ground state's spin moment of V is of the spin within an atomic sphere.", "A hybrid's magnetic order is among a few collinear orders from r²SCAN's search.", "The starting structure is a calculated one from the Materials Project, with 16 atoms in the primitive cell.", "Each ground state has the lowest of a few collinear magnetic orders, which needn't be the real crystal's.", "A method without structure_from relaxed the crystal itself. Its time sums all of its runs on this crystal, with any search of magnetic orders. A method with structure_from starts from that ground state, whose runs its time leaves out, and so does one with relaxed_again_from, which then relaxes the crystal by its own method. Runs on elements and free atoms, which many crystals share, are mostly left out too. Machines differ, so like runs' times can differ severalfold. K-points are counted before symmetry."], "calculated": {"the local density approximation": [{"method": "LDA", "program": "our DFT code", "values": {"magnetic order": "none", "net spin moment": 0.0, "spin moment of V": 0.0}, "vCPU_hours": 0.52, "longest_run": "Our DFT code, LDA single point (32 atoms, 80 k-points, spin-polarised, light settings): 35 s on 4 vCPUs (AMD EPYC)"}], "GGAs": [{"method": "AM05", "program": "VASP 6.6.1", "values": {"magnetic order": "none", "net spin moment": 0.0, "spin moment of V": 0.0}}, {"method": "BLYP", "program": "our DFT code", "values": {"magnetic order": "none", "net spin moment": 0.0, "spin moment of V": 0.0}, "vCPU_hours": 0.78, "longest_run": "Our DFT code, BLYP single point (16 atoms, 160 k-points, spin-polarised, light settings): 42 s on 4 vCPUs (AMD EPYC)"}, {"method": "PBE", "program": "VASP 6.6.1", "values": {"magnetic order": "none", "net spin moment": 0.0, "spin moment of V": 0.0}}, {"method": "PBE", "program": "our DFT code", "values": {"magnetic order": "none", "net spin moment": 0.0, "spin moment of V": 0.0}, "vCPU_hours": 0.78, "longest_run": "Our DFT code, PBE single point (16 atoms, 160 k-points, spin-polarised, light settings): 46 s on 4 vCPUs (AMD EPYC)"}, {"method": "PBEsol", "program": "our DFT code", "values": {"magnetic order": "none", "net spin moment": 0.0, "spin moment of V": 0.0}, "vCPU_hours": 0.59, "longest_run": "Our DFT code, PBEsol single point (32 atoms, 80 k-points, spin-polarised, light settings): 68 s on 4 vCPUs (AMD EPYC)"}, {"method": "PBEsol", "program": "VASP 6.6.1", "values": {"magnetic order": "none", "net spin moment": 0.0, "spin moment of V": 0.0}}, {"method": "revPBE", "program": "our DFT code", "values": {"magnetic order": "none", "net spin moment": 0.0, "spin moment of V": 0.0}, "vCPU_hours": 0.7, "longest_run": "Our DFT code, revPBE single point (16 atoms, 160 k-points, spin-polarised, light settings): 46 s on 4 vCPUs (AMD EPYC)"}, {"method": "RPBE", "program": "our DFT code", "values": {"magnetic order": "none", "net spin moment": 0.0, "spin moment of V": 0.0}, "vCPU_hours": 0.76, "longest_run": "Our DFT code, RPBE single point (16 atoms, 160 k-points, spin-polarised, light settings): 49 s on 4 vCPUs (AMD EPYC)"}], "GGAs with dispersion forces": [{"method": "BEEF-vdW", "program": "VASP 6.6.1", "values": {"magnetic order": "none", "net spin moment": 0.0, "spin moment of V": 0.0}}, {"method": "optB86b-vdW", "program": "VASP 6.6.1", "values": {"magnetic order": "none", "net spin moment": 0.0, "spin moment of V": 0.0}}, {"method": "optB88-vdW", "program": "VASP 6.6.1", "values": {"magnetic order": "none", "net spin moment": 0.0, "spin moment of V": 0.0}}, {"method": "PBE+D3", "program": "our DFT code", "values": {"magnetic order": "none", "net spin moment": 0.0, "spin moment of V": 0.0}, "vCPU_hours": 0.48, "longest_run": "Our DFT code, PBE+D3 single point (32 atoms, 80 k-points, spin-polarised, light settings): 66 s on 4 vCPUs (AMD EPYC)"}, {"method": "rev-vdW-DF2", "program": "VASP 6.6.1", "values": {"magnetic order": "none", "net spin moment": 0.0, "spin moment of V": 0.0}}, {"method": "revPBE+D3", "program": "our DFT code", "values": {"magnetic order": "none", "net spin moment": 0.0, "spin moment of V": 0.0}, "vCPU_hours": 0.55, "longest_run": "Our DFT code, revPBE+D3 single point (16 atoms, 160 k-points, spin-polarised, light settings): 55 s on 4 vCPUs (AMD EPYC)"}, {"method": "rVV10", "program": "VASP 6.6.1", "values": {"magnetic order": "none", "net spin moment": 0.0, "spin moment of V": 0.0}}, {"method": "vdW-DF-cx", "program": "VASP 6.6.1", "values": {"magnetic order": "none", "net spin moment": 0.0, "spin moment of V": 0.0}}, {"method": "vdW-DF2", "program": "VASP 6.6.1", "values": {"magnetic order": "none", "net spin moment": 0.0, "spin moment of V": 0.0}}, {"method": "vdW-DF3-opt2", "program": "VASP 6.6.1", "values": {"magnetic order": "none", "net spin moment": 0.0, "spin moment of V": 0.0}}], "meta-GGAs": [{"method": "LAK", "program": "VASP 6.6.1", "qualified_as": {"net spin moment": "in its own antiferromagnetic order"}, "values": {"magnetic order": "antiferromagnetic", "net spin moment": 0.0, "spin moment of V": 1.53}}, {"method": "MS2", "program": "VASP 6.6.1", "qualified_as": {"net spin moment": "in its own antiferromagnetic order"}, "notes": ["In our tests on magnetic metals, MS2's runs in VASP on one structure settled in states up to 0.17 eV per atom apart."], "values": {"magnetic order": "antiferromagnetic", "net spin moment": 0.0, "spin moment of V": 0.53}}, {"method": "OFR2", "program": "VASP 6.6.1", "values": {"magnetic order": "none", "net spin moment": 0.0, "spin moment of V": 0.0}}, {"method": "revTPSS", "program": "VASP 6.6.1", "values": {"magnetic order": "none", "net spin moment": 0.0, "spin moment of V": 0.0}}, {"method": "r²SCAN", "program": "our DFT code", "qualified_as": {"net spin moment": "in its own antiferromagnetic order"}, "notes": ["In our tests r²SCAN made most magnetic metals' net moments too large, a few by over half. A weak moment can be several times too large, and even a large one may not be real."], "values": {"magnetic order": "antiferromagnetic", "net spin moment": 0.0, "spin moment of V": 1.05}, "vCPU_hours": 1.1, "longest_run": "Our DFT code, r²SCAN single point (32 atoms, 80 k-points, spin-polarised, light settings): 4.4 min on 4 vCPUs (AMD EPYC 7R43)"}, {"method": "r²SCAN", "program": "VASP 6.6.1", "qualified_as": {"net spin moment": "in its own antiferromagnetic order"}, "notes": ["In our tests r²SCAN made most magnetic metals' net moments too large, a few by over half. A weak moment can be several times too large, and even a large one may not be real."], "values": {"magnetic order": "antiferromagnetic", "net spin moment": 0.0, "spin moment of V": 1.06}}, {"method": "r²SCAN", "program": "ABINIT 10.8.3", "qualified_as": {"net spin moment": "in its own antiferromagnetic order"}, "notes": ["In our tests r²SCAN made most magnetic metals' net moments too large, a few by over half. A weak moment can be several times too large, and even a large one may not be real."], "values": {"magnetic order": "antiferromagnetic", "net spin moment": 0.0, "spin moment of V": 1.1}}, {"method": "r²SCAN+D3", "program": "our DFT code", "qualified_as": {"net spin moment": "in its own antiferromagnetic order"}, "notes": ["In our tests, without D3, r²SCAN made most magnetic metals' net moments too large, a few by over half. A weak moment can be several times too large, and even a large one may not be real."], "values": {"magnetic order": "antiferromagnetic", "net spin moment": 0.0, "spin moment of V": 0.89}, "vCPU_hours": 1.5, "longest_run": "Our DFT code, r²SCAN+D3 single point (16 atoms, 648 k-points, spin-polarised): 70 s on 16 vCPUs (AMD EPYC)"}, {"method": "r²SCAN+D4", "program": "our DFT code", "qualified_as": {"net spin moment": "in its own antiferromagnetic order"}, "notes": ["In our tests, without D4, r²SCAN made most magnetic metals' net moments too large, a few by over half. A weak moment can be several times too large, and even a large one may not be real."], "values": {"magnetic order": "antiferromagnetic", "net spin moment": 0.0, "spin moment of V": 0.98}, "vCPU_hours": 1.5, "longest_run": "Our DFT code, r²SCAN+D4 single point (32 atoms, 80 k-points, spin-polarised, light settings): 1.7 min on 16 vCPUs (Intel Xeon)"}, {"method": "r²SCAN+rVV10", "program": "our DFT code", "qualified_as": {"net spin moment": "in its own antiferromagnetic order"}, "notes": ["In our tests, without rVV10, r²SCAN made most magnetic metals' net moments too large, a few by over half. A weak moment can be several times too large, and even a large one may not be real."], "values": {"magnetic order": "antiferromagnetic", "net spin moment": 0.0, "spin moment of V": 0.96}, "vCPU_hours": 1.6, "longest_run": "Our DFT code, r²SCAN+rVV10 single point with band energies (16 atoms, 500 k-points, bands at 166 k-points, spin-polarised): 1.8 min on 16 vCPUs (AMD EPYC)"}, {"method": "r²SCAN-L", "program": "VASP 6.6.1", "caution": "Some of these results are doubtful; see the notes after them.", "values": {"magnetic order": "none", "net spin moment": 0.0, "spin moment of V": 0.0}, "notes_on_the_results": {"notes": ["No lower state came from starting with parallel or opposed spins. But a rougher run with a net moment of 2 μB held in the primitive cell lay 26 meV per atom lower, so a state with moments probably lies lower."]}}, {"method": "SCAN", "program": "VASP 6.6.1", "qualified_as": {"net spin moment": "in its own antiferromagnetic order"}, "values": {"magnetic order": "antiferromagnetic", "net spin moment": 0.0, "spin moment of V": 0.8}}], "hybrid functionals": [{"method": "B3LYP", "program": "our DFT code", "qualified_as": {"magnetic order": "its energy against the other sort of order wasn't established", "net spin moment": "in its own antiferromagnetic order"}, "values": {"magnetic order": "antiferromagnetic", "net spin moment": 0.0, "spin moment of V": 1.77}, "vCPU_hours": 19, "longest_run": "Our DFT code, B3LYP relaxation (16 atoms, 81 k-points, spin-polarised, 7 steps): 13 min on 32 vCPUs (Intel Xeon)"}, {"method": "HSE06", "program": "our DFT code", "qualified_as": {"magnetic order": "its energy against the other sort of order wasn't established", "net spin moment": "in its own antiferromagnetic order"}, "values": {"magnetic order": "antiferromagnetic", "net spin moment": 0.0, "spin moment of V": 1.9}, "vCPU_hours": 26, "longest_run": "Our DFT code, HSE06 relaxation (16 atoms, 81 k-points, spin-polarised, 6 steps): 25 min on 32 vCPUs (Intel Xeon)"}, {"method": "HSE06+D3", "program": "our DFT code", "qualified_as": {"magnetic order": "its energy against the other sort of order wasn't established", "net spin moment": "in its own antiferromagnetic order"}, "values": {"magnetic order": "antiferromagnetic", "net spin moment": 0.0, "spin moment of V": 1.6}, "vCPU_hours": 12, "longest_run": "Our DFT code, HSE06+D3 relaxation (16 atoms, 81 k-points, 5 steps): 14 min on 16 vCPUs (Intel Xeon)"}, {"method": "HSEsol", "program": "our DFT code", "qualified_as": {"magnetic order": "its energy against the other sort of order wasn't established", "net spin moment": "in its own antiferromagnetic order"}, "values": {"magnetic order": "antiferromagnetic", "net spin moment": 0.0, "spin moment of V": 1.63}, "vCPU_hours": 36, "longest_run": "Our DFT code, HSEsol single point with band energies (16 atoms, 81 k-points, bands at 7 k-points, spin-polarised): 27 min on 16 vCPUs (Intel Xeon)"}, {"method": "PBE0", "program": "our DFT code", "qualified_as": {"magnetic order": "its energy against the other sort of order wasn't established", "net spin moment": "in its own antiferromagnetic order"}, "values": {"magnetic order": "antiferromagnetic", "net spin moment": 0.0, "spin moment of V": 1.87}, "vCPU_hours": 28, "longest_run": "Our DFT code, PBE0 single point (16 atoms, 81 k-points, spin-polarised): 32 min on 16 vCPUs (Intel Xeon)"}, {"method": "r²SCAN0", "program": "our DFT code", "qualified_as": {"magnetic order": "its energy against the other sort of order wasn't established", "net spin moment": "in its own antiferromagnetic order"}, "values": {"magnetic order": "antiferromagnetic", "net spin moment": 0.0, "spin moment of V": 2.21}, "vCPU_hours": 49, "longest_run": "Our DFT code, r²SCAN0 relaxation (16 atoms, 81 k-points, spin-polarised, 12 steps): 66 min on 32 vCPUs (Intel Xeon)"}, {"method": "r²SCANh", "program": "our DFT code", "qualified_as": {"magnetic order": "its energy against the other sort of order wasn't established", "net spin moment": "in its own antiferromagnetic order"}, "values": {"magnetic order": "antiferromagnetic", "net spin moment": 0.0, "spin moment of V": 1.69}, "vCPU_hours": 16, "longest_run": "Our DFT code, r²SCANh single point (16 atoms, 81 k-points, spin-polarised): 10 min on 32 vCPUs (Intel Xeon)"}]}, "without_a_value": [{"methods": ["PBE+U in our DFT code"], "why": "Our set-up doesn't run it: PBE+U's Hubbard U and elements' energies were fitted to oxides, and don't hold in an alloy."}]}